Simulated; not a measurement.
{"formula": "CrNbSe5", "space_group": "P2_1/m", "property": "surface energy and work function", "of": {"face": "(1 0 1)", "termination": "Se, with Se at 0.29 Å, Se at 0.58 Å and Se at 0.78 Å beneath it as cut"}, "method": {"name": "r²SCAN+rVV10 on a slab", "program": "dft", "known_error": "In our r²SCAN tests on four faces of Fe and Ni, work functions were 0.25 to 1.0 eV too low, and Fe's mean surface energy matched measurement; other magnets' are untested."}, "notes": ["The slab was started in the crystal's magnetic order, and no other was tried at the face.", "The surface stress is rough: in our test on one face of a metal, it went from 0.8 to 1.9 N/m with the mesh and the thickness.", "Layers, chains or molecules can stay where the learned potential left them, with forces under the limit, so the outer atoms' moves are unsure.", "The moments are sizes, for each element's outermost atoms, however deep those lie. Each is within a sphere whose radius is about 0.4 of its atom's shortest bond, so a change in that bond at the face changes the value by that alone.", "The cut breaks 3.4 Nb–Se (2.75 Å) bonds per nm², for the two new faces together.", "The slab is bare and stoichiometric. A learned potential (PET-OMat) chose its cut and starting positions, from which r²SCAN+rVV10 relaxed it. A reconstruction may have been missed, and no other thickness was tried.", "The remaining notes are on the crystal's structure and ground state.", "Without a U, r²SCAN+rVV10 can turn an insulating sulfide or selenide with moments into a metal, as r²SCAN did GaV₄S₈ in our tests, though most such metals had no gap in HSE06 either.", "r²SCAN+rVV10 can give a metal moments that are too large, or that the real one lacks, and can choose the wrong order."], "caution": "The crystal's structure or ground state is in some doubt; see the notes after the results.", "values": {"surface_energy_J_per_m2": 0.34, "work_function_eV": 5.25, "tensile_surface_stress_averaged_over_directions_N_per_m": 0.8, "outer_atoms_move_out_from_slab_middle_A": {"Se": 0.23}, "moment_within_spheres_of_topmost_atoms_μB": {"Cr": 2.83}, "their_moment_within_spheres_in_the_crystal_μB": {"Cr": 2.81}}, "structure": {"cell": {"a": 9.153, "b": 3.539, "c": 10.469, "beta": 116.8}, "sites": [["Cr", "2e", 0.0736, 0.25, 0.3949], ["Nb", "2e", 0.7645, 0.25, 0.8619], ["Se", "2e", 0.019, 0.25, 0.1347], ["Se", "2e", 0.1393, 0.25, 0.6513], ["Se", "2e", 0.3356, 0.25, 0.0041], ["Se", "2e", 0.4757, 0.25, 0.2579], ["Se", "2e", 0.7201, 0.25, 0.5856]], "relaxed_in": "r²SCAN+rVV10", "starting_structure": "a calculated one from the Materials Project", "slab": {"atoms": 42, "thickness_A": 15.3, "surface_cell": {"a": 3.54, "b": 16.73, "gamma": 90.0}}}, "ground_state": {"method": "r²SCAN+rVV10", "program": "dft", "energy_above_hull_meV_per_atom": 0, "magnetic_order": "ferromagnetic", "kind_of_order_is_decided_in_this_method": false}, "notes_on_the_results": {"notes": ["The remaining notes are on the crystal's structure and ground state.", "The magnetic order is undecided, since the lowest states are too close to rank with confidence."]}, "run_times": {"this_property": ["The learned potential PET-OMat, first guess at the structure, which DFT may not use (14 atoms): 10 s on 4 vCPUs (Intel Xeon).", "The learned potential PET-OMat, screening and relaxations of candidate slabs, 3 runs (at most 96 atoms): from 68 s (1 face) to 4.7 min (14 faces) on 16 vCPUs, summing to 7.8 min.", "r²SCAN+rVV10 relaxation in a fixed cell (28 atoms, 44 k-points, spin-polarised, cell with vacuum, 6 steps): 96 s on 16 vCPUs (AMD EPYC).", "r²SCAN+rVV10 single point, 2 runs (spin-polarised): 53 s (14 atoms, 768 k-points) and 95 s (28 atoms, 96 k-points, cell with vacuum) on 16 vCPUs.", "r²SCAN+rVV10 relaxation in a fixed cell, 2 runs (spin-polarised, cell with vacuum): 99 s (28 atoms, 44 k-points, 7 steps) and 3.3 min (42 atoms, 33 k-points, 8 steps) on 16 vCPUs (AMD EPYC).", "r²SCAN+rVV10 single point, 4 runs (spin-polarised): from 73 s (14 atoms, 672 k-points) to 3.4 min (42 atoms, 64 k-points, cell with vacuum) on 16 vCPUs (AMD EPYC), summing to 7.4 min.", "Together these used 6.5 vCPU-hours.", "These runs were for 3 cuts of its faces together."]}}